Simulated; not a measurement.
{"formula": "Ag2Au4Ga", "space_group": "Cmmm", "property": "Bader charges", "method": {"name": "r²SCAN, with Bader's analysis of the density", "program": "our DFT code", "known_error": "In our tests on over 100 crystals, our DFT code's and VASP's mean charges of an element differed by 0.01 e in the median, and by about 0.3 e at most, in perchlorates, where our DFT code's match a calculation with all the electrons."}, "notes": ["Sites are numbered by element in the order of the structure's list, and are given only where an element's atoms differ by 0.05 e or more.", "A Bader charge is not an oxidation state: in a salt it's usually smaller, and in an alloy it also counts how the atoms share the space.", "Our own script averages the atoms' charges, and gives any maximum of the density on a bond between two like atoms of a non-metal or metalloid to those atoms.", "Electrons between the atoms, as in an electride, count as an atom's unless the density has a maximum there.", "The values leave out spin–orbit coupling."], "values": {"mean_charges_e": {"Ag": 0.24, "Au": -0.3, "Ga": 0.74}, "charges_of_unlike_sites_e": {"Au1": -0.27, "Au2": -0.34}, "mean_basin_volumes_Å3": {"Ag": 17.7, "Au": 20.1, "Ga": 12.2}}, "structure": {"cell": {"a": 7.702, "b": 8.159, "c": 4.071}, "sites": [["Ag", "4g", 0.1852, 0, 0], ["Au", "4f", 0.25, 0.25, 0.5], ["Au", "4i", 0, 0.2983, 0], ["Ga", "2c", 0.5, 0, 0.5]], "relaxed_in": "r²SCAN", "starting_structure": "a calculated one from the Alexandria database"}, "ground_state": {"method": "r²SCAN", "program": "our DFT code", "energy_above_hull_meV_per_atom": 60, "magnetic_order": "none"}, "run_times": {"this_property": ["Our DFT code, r²SCAN single point with Bader charges (7 atoms, 700 k-points): 28 s on 4 vCPUs (AMD EPYC)."]}}